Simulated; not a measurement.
{"formula": "Ca2Pd3O8", "space_group": "R-3m", "property": "band gap", "method": {"name": "HSE06, without phonons or spin–orbit coupling, but for the values that name the coupling", "program": "dft", "known_error": "We have no test on such crystals, and in our tests on nine compounds of Pd, Pt or Ir without moments, none an oxide, fluoride or chloride, HSE06 missed the measured gap by 0.3 eV on average, either way."}, "notes": ["If this gap lies between the filled and the empty d levels of Pd, excitations within that shell can absorb light far below it.", "HSE06's band edges were sought on its k-mesh, at points where the ground state's bands lie at or near their edges, and where its own levels pointed to a narrower gap. So a place that symmetry doesn't fix is usually taken from those bands, and is only rough.", "Coordinates of k are in the reciprocal axes of the conventional cell."], "caution": "The crystal's structure or ground state is in some doubt; see the notes after the results.", "structure": {"cell": {"a": 6.118, "c": 15.475}, "sites": [["Ca", "6c", 0, 0, 0.3531], ["Pd", "9d", 0.5, 0, 0.5], ["O", "6c", 0, 0, 0.103], ["O", "18h", 0.1499, 0.8501, 0.2375]], "relaxed_in": "r²SCAN", "starting_structure": "a guess, made by putting other elements into another crystal's structure, and relaxing or resizing it with learned potentials"}, "values": {"band_gap_eV": 2.78, "gap_type": "indirect", "valence_top_at": "Γ", "conduction_bottom_at": "near k = (0, 0.38, 0.07)", "least_direct_gap_eV": 2.82, "least_direct_gap_at": "near k = (0, 0.38, 0.07)", "band_gap_with_spin_orbit_eV": 2.79}, "ground_state": {"method": "r²SCAN", "program": "dft", "energy_above_hull_meV_per_atom": 0, "band_gap_eV": 1.21, "magnetic_order": "none"}, "notes_on_the_results": {"notes": ["The gap with spin–orbit coupling is HSE06's, plus the 0.01 eV that the coupling adds to the gap in r²SCAN on this structure.", "The remaining notes are on the crystal's structure and ground state.", "Learned potentials relaxed some other structures of this formula and put them higher, and DFT didn't calculate them, so one may still be lower."]}, "run_times": {"this_property": ["HSE06 single point with band energies (13 atoms, 108 k-points, bands at 3 k-points): 30 s on 16 vCPUs (AMD EPYC).", "r²SCAN+SOC single point with band energies (13 atoms, 4×4×4 k-mesh, with a search for the band edges over many further k-points): 6 s on 16 vCPUs (AMD EPYC).", "Together these used 9.6 vCPU-minutes.", "Of these, the runs added for a study of the band edges with spin–orbit coupling (methods run: r²SCAN+SOC) used 96 vCPU-seconds.", "A calculation may also rest on runs that weren't added for it."]}}